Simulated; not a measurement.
{"formula": "BaCa2MnSe4", "space_group": "Cmcm", "property": "relaxed structure and formation energy", "method": {"name": "r²SCAN+rVV10", "program": "dft", "known_error": "On compounds with a large volume per atom in our tests, it missed measured formation enthalpies by 0.06 eV per atom and volumes by 1.7% on average. Its competing phases and elements may have used one too. Put on one zero, their energies agreed within 0.13 meV per atom in nine of ten, but about one magnetic run in fifty ended in another state."}, "notes": ["A learned potential took the relaxation's first steps, and DFT finished it. No distortion of lower symmetry was looked for, except any that an order of spins or orbitals brings, so the crystal may be unstable against one.", "The hull is built from a list of measured and predicted phases of these elements, in the same method. Most of those were relaxed by a learned potential and then loosely by DFT, which in a few left the potential's cell as it was.", "In our tests the cohesive energies of 22 transition metals missed by 0.4 eV per atom on average, and a compound carries its elements' errors in proportion.", "A label such as Se1 counts that element's sites, in the structure's order.", "The formation energy is relative to bcc Ba, fcc Ca, antiferromagnetic δ-Mn (lower in r²SCAN+rVV10 than its usual form) and trigonal Se.", "Our list of phases has no other structure of this formula, so none was compared.", "Its gap is called direct or indirect in the zone of the magnetic cell, which is twice as large as the crystal's primitive cell and folds its bands.", "Without a U, the gap in r²SCAN+rVV10 of a compound with moments on an open d shell can be several times too narrow.", "r²SCAN+rVV10 can choose the wrong magnetic order, or give one to a crystal that really has none."], "values": {"formation_energy_eV_per_atom": -1.979, "energy_above_hull_meV_per_atom": 34, "cohesive_energy_eV_per_atom": 4.59, "band_gap_eV": 1.92, "gap_is_direct": false, "least_direct_gap_eV": 1.97, "density_g_per_cm3": 4.46, "volume_Å3_per_atom": 27.38, "magnetic_order": "antiferromagnetic", "kind_of_order_is_decided_in_this_method": true, "net_moment_μB_per_formula_unit": 0.0, "dimensions_of_bonding": 3, "is_polar": false, "nearest_neighbours_Å": {"Mn–Se": 2.47, "Ca–Se": 2.89, "Ba–Se": 3.29}, "neighbours": {"Ba": "8 Se (2 at 3.29, 4 at 3.33 and 2 at 3.98 Å) and 3 Mn at 3.88 Å [1 more Se at 4.62 Å]", "Ca": "6 Se at 2.89 to 3.04 Å [CaSe₆ octahedron, angles 85 to 97°]", "Mn": "4 Se (2 at 2.47 and 2 at 2.52 Å) [MnSe₄ tetrahedron, angles 102 to 115°]", "Se1": "4 Ca at 2.90 Å and 2 Ba at 3.98 Å", "Se2": "2 Mn at 2.52 Å (115° apart), 2 Ca at 3.04 Å and 2 Ba at 3.29 Å", "Se3": "1 Mn at 2.47 Å, 3 Ca (1 at 2.89 and 2 at 3.03 Å) and 2 Ba at 3.33 Å"}, "shortest_distances_of_other_pairs_Å": {"Ca–Mn": 3.59, "Ca–Ca": 3.96}, "lowest_mixture_of_other_formulas": [{"formula": "CaSe", "space_group": "Fm-3m", "share_of_atoms": 0.5, "formation_energy_eV_per_atom": -2.337, "structure_is_from": "the Materials Project"}, {"formula": "Ba2MnSe3", "space_group": "Pnma", "share_of_atoms": 0.375, "formation_energy_eV_per_atom": -1.942, "structure_is_from": "the Materials Project"}, {"formula": "MnSe", "space_group": "P6_3/mmc", "share_of_atoms": 0.125, "formation_energy_eV_per_atom": -0.93, "structure_is_from": "the Materials Project"}], "energy_above_that_mixture_meV_per_atom": 34}, "structure": {"cell": {"a": 4.242, "b": 14.259, "c": 14.486}, "sites": [["Ba", "4c", 0, 0.1165, 0.25], ["Ca", "8f", 0, 0.3713, 0.0515], ["Mn", "4c", 0, 0.8446, 0.25], ["Se", "4a", 0, 0, 0], ["Se", "4c", 0, 0.4402, 0.25], ["Se", "8f", 0, 0.2643, 0.6176]], "relaxed_in": "r²SCAN+rVV10", "before_relaxation": {"source": "a calculated one from the Alexandria database", "space_group": "Cmcm", "cell": {"a": 4.29, "b": 14.401, "c": 14.633}, "sites": [["Ba", "4c", 0, 0.1161, 0.25], ["Ca", "8f", 0, 0.372, 0.0522], ["Mn", "4c", 0, 0.8431, 0.25], ["Se", "4a", 0, 0, 0], ["Se", "4c", 0, 0.4397, 0.25], ["Se", "8f", 0, 0.2639, 0.6178]]}}, "notes_on_the_results": {"notes": ["Through its 8 Se, Ba shares faces with 2 Ba, edges with 10 Ca and 3 Mn, and corners with 2 Ba, 4 Ca and 2 Mn. Through its 6 Se, Ca shares edges with 5 Ba, 5 Ca and 2 Mn, and corners with 2 Ba, 3 Ca (Ca–Se–Ca 142 to 180°) and 1 Mn. Through its 4 Se, Mn shares edges with 3 Ba and 4 Ca, and corners with 2 Ba, 2 Ca and 2 Mn (Mn–Se–Mn 115°)."]}, "run_times": {"relaxation_and_ground_state": ["The learned potential PET-OMat, first guess at the structure, which DFT may not use (16 atoms): 13 s on 4 vCPUs (Intel Xeon).", "r²SCAN+rVV10 single point, 3 runs (16 atoms, 24 k-points, spin-polarised): from 25 s to 34 s (light settings) on 4 vCPUs (AMD EPYC), summing to 84 s.", "r²SCAN+rVV10 single point, 8 runs (spin-polarised): from 8 s (16 atoms, 48 k-points, light settings) to 30 s (32 atoms, 48 k-points) on 16 vCPUs (AMD EPYC), summing to 2.2 min.", "r²SCAN+rVV10 relaxation, 2 runs (spin-polarised): 13 s (16 atoms, 24 k-points, 4 steps) and 31 s (32 atoms, 12 k-points, 5 steps) on 16 vCPUs (AMD EPYC).", "r²SCAN+rVV10 single point with band energies, 2 runs (32 atoms, 48 k-points, spin-polarised): 90 s (bands at 31 k-points) and 2.3 min (bands at 49 k-points) on 16 vCPUs (AMD EPYC).", "Together these used 1.9 vCPU-hours."]}}